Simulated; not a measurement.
{"reaction": "PbMe4 → PbMe3 + Me", "what": "Loss of Me from tetramethyllead as a radical, in the gas", "ligands": {"Me": "methyl"}, "about": "Each species is calculated as one uncharged molecule in vacuum, in its lowest form found, whatever its form in a real solid, liquid or vapour. Molecules are chosen to fill series, and some have never been made.", "series": ["Loss of Me from MMe4 as a radical, in the gas", "Loss of X from PbX4 as a radical, in the gas", "Loss of Me from PbMeₙ as a radical, in the gas"], "method": {"program": "The DFT code, in Gaussian basis sets, with all electrons and scalar relativity (X2C).", "structures": "Shapes, conformers and spins were searched with the learned potential OrbMol-v2. The lowest few of each spin were then relaxed in PBE0-D3(BJ), which also gave the harmonic vibrations. That used x2c-TZVPPall on C and H, and the energies' basis on other atoms.", "energies": "Single points on those structures, each with a search for lower electronic states, in x2c-TZVPPall (quadruple zeta from K on) with added diffuse functions, and with no counterpoise correction. Open shells are unrestricted, and so is a singlet where that lowers it. Each species has the spin that is lowest in ωB97M-V, which is the main method. ωB97M(2) is a double hybrid.", "CCSD(T)": "On restricted Hartree–Fock orbitals, in x2c-TZVPPall, plus MP2's change on going to x2c-QZVPPall with added diffuse functions. Hf to Hg instead have cc-pwCVTZ-PP and cc-pwCVQZ-PP, with core potentials. The valence is correlated, with any shells just under it, and the rest is frozen. It isn't extrapolated to a complete basis.", "thermal_terms": "An ideal gas at 1 bar, of rigid rotors with PBE0-D3(BJ)'s unscaled harmonic vibrations. The entropy of modes under about 100 cm⁻¹ is damped by Grimme's formula. Only one conformer counts, so entropies and free energies of floppy molecules are rough. All the methods share these terms, and the spin–orbit shift.", "charges_and_bond_orders": "Intrinsic charges and spin populations come from the DFT code's own form of intrinsic atomic orbitals, and bond orders are Wiberg–Mayer indices in similar orbitals.", "spin_orbit_coupling": "Its shift is that of self-consistent two-component PBE0, in a triple-zeta basis with spin–orbit core potentials on heavy atoms. A light degenerate radical has its first-order lowering instead, and a free F, Cl or Br atom has its hydride's shift plus that lowering (an atom's from the DFT code's built-in PBE atom)."}, "check_against_measurements": "On 36 measured main-group bond enthalpies (nearly all to H, halogens or alkyls, and none of them to Ga or In), ωB97M-V is off by a mean of 10 kJ/mol (3.1%), and passes the marks that were set beforehand. Its changes between like molecules are 18% off, and 40 of the 40 clear ones have the right sign. The other methods' mean errors are PBE0-D3(BJ) 4.7% on 39, r²SCAN-D4 5.4% on 39, ωB97M(2) 3.3%, CCSD(T) 3.3% on 38. Cases that the two ωB97M functionals were probably fitted to don't count for those.", "check_of_the_search": "Of 139 random reactions that were searched again, with 2.5 times the effort and other random starts, 0 of 263 species and 2 of 32 saddles came out over 4 kJ/mol lower. The largest fall in a barrier was 41 kJ/mol (13%). The reaction enthalpies moved by a mean of 0.1 kJ/mol (0.04%). That leaves out 1 whose repeat hadn't ended.", "products_less_reactants": {"enthalpy_at_298_K_kJ_per_mol": {"ωB97M-V": 240.5, "PBE0-D3(BJ)": 230.5, "r²SCAN-D4": 208.4, "ωB97M(2)": 245.6, "CCSD(T)": 240.0}, "agreement": "The 5 values agree on its sign. They span 37 kJ/mol, or 16% of ωB97M-V's.", "its_parts_kJ_per_mol": {"ωB97M-V electronic energy": 258.3, "spin–orbit shift": -2.4, "PBE0-D3(BJ) zero-point energy": -19.4, "heating to 298 K": 3.9}, "PBE0-D3(BJ)_entropy_at_298_K_J_per_mol_K": 164, "ωB97M-V_Gibbs_energy_at_1_bar_kJ_per_mol": {"298 K": 191, "500 K": 156, "700 K": 121}, "D3(BJ)_dispersion's_part_of_PBE0's_value_kJ_per_mol": 7.0}, "the_broken_bond_in_PBE0-D3(BJ)": {"ligand": "Me", "distances_Å": {"Pb–C": 2.225}, "bond_order": 0.87, "relaxed_force_constant_N_per_m": 183, "ligand's_intrinsic_charge_e": -0.26, "ligand's_Bader_charge_e": -0.3, "electronic_energy_to_part_the_unrelaxed_fragments_kJ_per_mol": 280, "their_relaxation_afterwards_kJ_per_mol": {"the rest": -3, "the ligand": -29}}, "ceilings_on_the_rate": {"method": "A rough ceiling, as no path was searched: the equilibrium constant, times the rate at which the two products would rejoin if every collision of hard spheres 5 Å across did so, and at most kT/h. A barrier to rejoining, a change of spin or the need to line up makes the real rate lower, perhaps by powers of ten. It's the forward rate alone, in the high-pressure limit, so a small molecule at a reactor's pressure can be far slower, and a surface far faster. The rates aren't checked against measurements, and an error of 10 kJ/mol changes one 8-fold at 300 °C. The methods share their entropies, whose error can be tenfold too, and isn't in the spread.", "200 °C": {"log10_of_the_rate_per_s": {"ωB97M-V": -7.8, "PBE0-D3(BJ)": -6.7, "r²SCAN-D4": -4.2, "ωB97M(2)": -8.4, "CCSD(T)": -7.7}, "spread_across_methods_in_powers_of_ten": 4.1, "in_ωB97M-V": {"set_by": "the products' parting", "ΔH_kJ_per_mol": 241, "log10_of_the_prefactor_of_exp(−ΔH/RT)_per_s": 18.8}}, "300 °C": {"log10_of_the_rate_per_s": {"ωB97M-V": -3.1, "PBE0-D3(BJ)": -2.2, "r²SCAN-D4": -0.2, "ωB97M(2)": -3.6, "CCSD(T)": -3.1}, "spread_across_methods_in_powers_of_ten": 3.4, "in_ωB97M-V": {"set_by": "the products' parting", "ΔH_kJ_per_mol": 240, "log10_of_the_prefactor_of_exp(−ΔH/RT)_per_s": 18.8}}, "400 °C": {"log10_of_the_rate_per_s": {"ωB97M-V": 0.1, "PBE0-D3(BJ)": 0.9, "r²SCAN-D4": 2.6, "ωB97M(2)": -0.3, "CCSD(T)": 0.2}, "spread_across_methods_in_powers_of_ten": 2.9, "in_ωB97M-V": {"set_by": "the products' parting", "ΔH_kJ_per_mol": 239, "log10_of_the_prefactor_of_exp(−ΔH/RT)_per_s": 18.7}}}, "species": [{"species": "PbMe4", "name": "tetramethyllead", "formula": "C4H12Pb", "spin": "singlet", "starts_relaxed": {"by the learned potential": 16, "by DFT, until clearly higher": 1}, "in_PBE0-D3(BJ)": {"bonds_to_the_centre": [{"ligand": "Me", "count": 4, "distances_Å": {"Pb–C": 2.225}, "bond_order": 0.87, "relaxed_force_constant_N_per_m": 183, "ligand's_intrinsic_charge_e": -0.26}], "angles_degrees": {"C–Pb–C": [109, 110]}, "centre's_charge_e": {"intrinsic": 1.04, "Bader": 1.2}, "dipole_moment_D": 0.0, "highest_filled_level_eV": -7.32, "orbital_gap_eV": 6.85, "zero_point_energy_kJ_per_mol": 374.9, "entropy_at_298_K_J_per_mol_K": 417, "strongest_harmonic_infrared_bands_[cm⁻¹,km/mol]": [[116, 15], [484, 102], [774, 230], [3067, 66], [3170, 54]], "atoms_Å": "Pb 0.000 0.000 0.000; C 1.382 -1.733 -0.198; H 0.802 -2.647 -0.312; H 2.003 -1.804 0.693; H 2.015 -1.592 -1.073; C -1.305 -0.292 1.778; H -0.690 -0.345 2.674; H -1.868 -1.217 1.667; H -1.996 0.546 1.861; C -1.258 0.154 -1.829; H -1.797 -0.781 -1.976; H -0.622 0.347 -2.691; H -1.970 0.969 -1.711; C 1.182 1.869 0.248; H 1.764 1.809 1.167; H 1.853 1.989 -0.601; H 0.506 2.722 0.301"}}, {"species": "PbMe3", "name": "trimethyllead", "formula": "C3H9Pb", "spin": "doublet", "⟨S²⟩_in_ωB97M-V": 0.754, "starts_relaxed": {"by the learned potential": 16, "by DFT, until clearly higher": 1}, "in_PBE0-D3(BJ)": {"bonds_to_the_centre": [{"ligand": "Me", "count": 3, "distances_Å": {"Pb–C": 2.258}, "bond_order": 0.89, "relaxed_force_constant_N_per_m": 155, "ligand's_intrinsic_charge_e": -0.25}], "angles_degrees": {"C–Pb–C": [106, 107]}, "centre's_charge_e": {"intrinsic": 0.73, "Bader": 0.87}, "centre's_intrinsic_spin_population": 0.67, "dipole_moment_D": 0.08, "highest_filled_level_eV": -5.34, "orbital_gap_eV": 2.56, "zero_point_energy_kJ_per_mol": 277.4, "entropy_at_298_K_J_per_mol_K": 387, "strongest_harmonic_infrared_bands_[cm⁻¹,km/mol]": [[450, 67], [751, 117], [1135, 15], [3059, 45], [3162, 27]], "atoms_Å": "Pb 0.000 0.000 0.000; C 0.723 -0.879 -1.951; H 0.866 -0.083 -2.679; H -0.049 -1.568 -2.296; H 1.656 -1.414 -1.789; C -0.510 -1.745 1.340; H 0.380 -2.348 1.509; H -0.901 -1.378 2.286; H -1.269 -2.333 0.823; C -1.948 1.051 -0.452; H -2.407 1.383 0.476; H -2.592 0.326 -0.952; H -1.763 1.900 -1.107"}}, {"species": "Me", "name": "methyl radical", "formula": "CH3", "smiles": "[CH3]", "spin": "doublet", "⟨S²⟩_in_ωB97M-V": 0.753}], "run_times": ["search over shapes, conformers and spins, with the learned potential OrbMol-v2, 3 runs (4 to 17 atoms): 14 to 74 s each on 4 vCPUs (AMD EPYC).", "PBE0-D3(BJ) relaxations and vibrations, in the DFT code, 2 runs (13 to 17 atoms): 172 to 200 s each on 8 vCPUs (AMD EPYC).", "single points in four functionals, with PBE0's charges and bond orders, in the DFT code, 2 runs (13 to 17 atoms): 85 to 139 s each on 8 vCPUs (AMD EPYC).", "PBE0-D3(BJ) relaxations and vibrations, in the DFT code (4 atoms): 14 s on 4 vCPUs (Intel Xeon).", "single points in four functionals, with PBE0's charges and bond orders, in the DFT code (4 atoms): 15 s on 4 vCPUs (AMD EPYC).", "PBE0 single points without and with spin–orbit coupling, in the DFT code, 3 runs (4 to 17 atoms): 3 to 42 s each on 4 vCPUs (AMD EPYC).", "CCSD(T) in a triple-zeta basis, and MP2 in a quadruple-zeta one, in the DFT code, 2 runs (13 to 17 atoms): 123 to 258 s each on 16 vCPUs (AMD EPYC).", "CCSD(T) in a triple-zeta basis, and MP2 in a quadruple-zeta one, in the DFT code (4 atoms): 4 s on 4 vCPUs (AMD EPYC).", "PBE0-D3(BJ) single points of the two unrelaxed fragments, in the DFT code (13 atoms): 14 s on 4 vCPUs (AMD EPYC)."]}